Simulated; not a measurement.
{"formula": "CoTeO4", "space_group": "P2_1/c", "property": "magnetic ground state among collinear orders", "method": {"name": "r²SCAN+U (U = 2.3 eV on Co)", "program": "dft", "known_error": "On oxides and halides with a U in our tests, it told rightly whether a magnet has a net moment or is an antiferromagnet in 158 of 184, missed measured ordered moments by 0.3 μB on average, and gave an order to 10 of 11 that really have none. Its competing phases and elements may have used one too. Put on one zero, their energies agreed within 0.13 meV per atom in nine of ten, but about one magnetic run in fifty ended in another state."}, "notes": ["The moments are spins alone, and a site's is that within a sphere whose radius is about 0.4 of its atom's shortest bond.", "The values with spin–orbit coupling rest on a further run, with no atom moved and the spins started along c. All the others leave it out.", "In our tests on oxides, the gap in r²SCAN with a U missed measured ones by 0.5 eV on average, and was about as often too wide as too narrow."], "caution": "Some of these results are doubtful; see the notes after them.", "values": {"magnetic_order": "antiferromagnetic", "kind_of_order_is_decided_in_this_method": true, "net_moment_μB_per_formula_unit": 0.0, "site_moments_μB": {"Co": [2.62, -2.62]}, "with_spin_orbit": {"sizes_of_spin_moments_μB": {"Co": 2.62}}, "without_it_on_the_same_k_points": {"sizes_of_spin_moments_μB": {"Co": 2.62}}, "list_of_orders": [{"order": "the ground state's order (spins opposed in all of the Co–Co pairs at 3.64 Å, none at 4.68 Å, none at 5.57 Å and all at 5.58 Å)", "energy_meV_per_magnetic_atom": -12.1}, {"order": "spins opposed in half of the Co–Co pairs at 3.64 Å, all at 4.68 Å, none at 5.57 Å and all at 5.58 Å", "energy_meV_per_magnetic_atom": -7.7}, {"order": "spins opposed in all of the Co–Co pairs at 3.64 Å, none at 4.68 Å, none at 5.57 Å and none at 5.58 Å", "energy_meV_per_magnetic_atom": -7.4}, {"order": "spins opposed in half of the Co–Co pairs at 3.64 Å, none at 4.68 Å, all at 5.57 Å and none at 5.58 Å", "energy_meV_per_magnetic_atom": -6.0}, {"order": "parallel spins", "energy_meV_per_magnetic_atom": 0}]}, "structure": {"cell": {"a": 5.584, "b": 4.679, "c": 5.568, "beta": 112.35}, "sites": [["Co", "2a", 0, 0, 0], ["Te", "2d", 0.5, 0, 0.5], ["O", "4e", 0.1768, 0.1795, 0.3658], ["O", "4e", 0.3547, 0.7219, 0.6756]], "relaxed_in": "r²SCAN+U (U = 2.3 eV on Co)", "starting_structure": "a calculated one from the Materials Project"}, "ground_state": {"method": "r²SCAN+U", "program": "dft", "energy_above_hull_meV_per_atom": 0}, "notes_on_the_results": {"notes": ["By their coarse meshes of k-points, the list's energies can be several meV off.", "Spins are opposed in all of the Co–Co pairs at 3.64 Å and in none at 4.68 Å. The spins form alternating (1 0 −2) layers, 2.8 Å apart.", "This is the lowest state found from 11 collinear starts. The list's distances and energies, per Co, are from rougher runs with fewer k-points, on the structure relaxed from parallel spins. With the full k-points, and relaxed only where that promised a gain, this state lies 12.2 meV per Co below parallel spins. Relaxing this order promised next to no gain, so its structure is the one to which the parallel start relaxed. The list leaves out further states, from −5.7 up.", "The electrons with a U may settle in several states, and this is the lowest that a search found in this cell."]}}